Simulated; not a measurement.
{"formula": "CaZnCl4", "space_group": "I4_1/a", "property": "refractive index and optical absorption", "method": {"name": "r²SCAN by independent particles, moved to HSE06's gap, without excitons, local fields, phonons or spin–orbit coupling", "program": "dft", "known_error": "In our tests on 54 crystals with direct gaps over 1.2 eV, it missed the refractive index measured below the gap by 3% on average, while Abbe numbers were about a quarter too high, and absorption near the edge was often only half the measured."}, "notes": ["The onsets rest on HSE06's gap, which is too narrow in such halides, and leave out excitons, which lower a real edge and so take back part of that error. In our tests on five, that gap lay from 1.5 eV under the measured edge of absorption to 0.3 above it.", "The remaining notes are on the crystal's structure and ground state.", "The gap of a halide in r²SCAN is typically 25 to 35% too narrow, by our tests."], "caution": "The crystal's structure or ground state is in some doubt; see the notes after the results.", "structure": {"origin_choice": 2, "cell": {"a": 6.347, "c": 13.93}, "sites": [["Ca", "4a", 0, 0.25, 0.125], ["Zn", "4b", 0, 0.25, 0.625], ["Cl", "16f", 0.1661, 0.0157, 0.2938]], "relaxed_in": "r²SCAN", "starting_structure": "a calculated one from the Alexandria database"}, "values": {"refractive_index_at_long_wavelengths": 1.78, "electronic_permittivity": 3.19, "refractive_index_at_589_nm": 1.81, "refractive_index_at_589_nm_by_polarisation": {"across c": 1.82, "along c": 1.79}, "birefringence_at_long_wavelengths": 0.025, "birefringence_at_589_nm": 0.027, "abbe_number": 42, "onset_of_direct_absorption_at_1_per_μm_eV": 5.99, "onset_above_band_gap_eV": 0.03, "onset_of_direct_absorption_at_10_per_μm_eV": 6.38, "direct_absorption_at_589_nm_per_μm": 0, "efficiency_of_an_ideal_solar_cell_0.5_μm_thick_by_direct_absorption_percent": 0.0}, "ground_state": {"method": "r²SCAN", "program": "dft", "energy_above_hull_meV_per_atom": 14, "magnetic_order": "none"}, "notes_on_the_results": {"notes": ["Every transition is moved up by 0.80 eV, which makes the least direct gap 5.96 eV, as in HSE06. That is also its band gap.", "The transition across r²SCAN's least direct gap, at Γ, is allowed: its Kane energy 2|p|²/m is 3.85 eV, as a mean over polarisations (5.8 across c and 0.00 along c). That is summed over the 2 transitions within about 0.03 eV of the lowest. Another strong transition lies only 0.11 eV higher, and isn't counted.", "Some polarisation reaches 1 per μm at 5.97 eV, and at 6.07 eV all of them do, a spread of 0.10 eV. By axis, it is first reached at 5.97 eV across c and 6.07 eV along c.", "Up to 13 eV, the mean ε₂, smoothed by 0.1 eV, has peaks of 4.9 at 8.5 eV, 4.2 at 9.7 eV and 3.9 at 11.2 eV.", "The remaining notes are on the crystal's structure and ground state.", "Learned potentials relaxed some other structures of this formula and put them higher, and DFT didn't calculate them, so one may still be lower."]}, "run_times": {"this_property": ["HSE06 single point with band energies (12 atoms, 3×3×3 k-mesh, bands at 6 k-points): 21 s on 16 vCPUs (Intel Xeon).", "r²SCAN single point with independent-particle optics (12 atoms, 75 k-points, 113 bands, k·p interpolation between the k-points): 45 s on 4 vCPUs (Intel Xeon).", "r²SCAN single point with independent-particle optics (12 atoms, 75 k-points, 1 k-point for the optics, 41 empty bands): 17 s on 4 vCPUs (Intel Xeon).", "Together these used 9.7 vCPU-minutes."]}}